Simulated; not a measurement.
{"formula": "BaZn3Sn4O12", "space_group": "Im-3", "property": "point defect", "of": {"defect": "Ba on Zn's site"}, "method": {"name": "HSE06 supercell at one k-point, with the atoms held where r²SCAN left them after a search in PBEsol, and corrected for its size", "program": "VASP 6.6.1, with our DFT code for the band gap and the permittivities, and pydefect 0.10.1 for the correction"}, "notes": ["An electron that might trap itself beside it wasn't sought. Only the nearest neighbours are listed, so longer bonds may be left out.", "The remaining notes are on the crystal's structure and ground state.", "The gap of an oxide of Zn, Cd, In or tetravalent Sn in r²SCAN is often half the real one."], "caution": "Some of these results are doubtful; see the notes after them.", "structure": {"cell": {"a": 7.794}, "sites": [["Ba", "2a", 0, 0, 0], ["Zn", "6b", 0, 0.5, 0.5], ["Sn", "8c", 0.25, 0.25, 0.25], ["O", "24g", 0, 0.1814, 0.3104]], "relaxed_in": "r²SCAN", "starting_structure": "a calculated one from the Alexandria database"}, "values": {"host_band_gap_eV": 2.95, "stable_charges": null, "transition_levels": [{"charges": "+1/0", "above_valence_band_eV": null, "below_conduction_band_eV": null}]}, "ground_state": {"method": "r²SCAN", "program": "our DFT code", "energy_above_hull_meV_per_atom": 79, "magnetic_order": "none"}, "notes_on_the_results": {"notes": ["Charges from +2 to −2 were calculated, in a supercell of 80 atoms whose images lie 11.0 Å apart. There, at one mean-value k-point, away from Γ, VASP relaxed 13 defect structures with PBEsol, and then, with r²SCAN, the best at each charge that the defect held. A relaxation stops, often at its first step in the second functional, once it is predicted to gain under 4 meV more in the first or 8 meV in the second, and that gain is counted. One that runs out of steps may have up to 50 meV left. The size correction (after Kumagai and Oba) uses a static permittivity of 22.", "VASP then ran HSE06 on two of the defect's structures and on the perfect cell, with the atoms held. Those are the states that were stable in r²SCAN or might become so, and the hybrid hasn't tested any other charge. The valence-band top is the perfect cell's highest level, moved by r²SCAN's step from its k-point to the true top, and the gap of 3.0 eV is HSE06's by our DFT code. These values leave out spin–orbit coupling, which hardly changes the ground state's gap.", "The study in r²SCAN has these doubts. A hole traps itself beside it by 0.61 eV, and in the perfect crystal by 0.60 eV, so the defect hardly binds it, and the energy and levels at a charge of +1 aren't counted. The hybrid ran only on its structures, so a level beside a charge of +1 isn't settled here either.", "As the Fermi level rises through the gap, the defect's charge seems to go from +1 to 0. (+1/0) isn't settled, and came out 0.42 eV above the valence-band top and 2.54 eV below the conduction-band bottom. No negative state was found to be stable in the gap.", "Counting from the valence-band top, the study from r²SCAN's energies, in the same gap, has (+1/0) at 0.61 eV. That study's energy at a charge of +1 isn't plain r²SCAN's, whose self-interaction tends to spread a carrier. The trapped hole's energy is taken from its orbital, as calculated in the same structure without that carrier. Not all of that study's levels are settled.", "At a charge of 0, it has 8 O at 2.46 to 2.84 Å, where Zn had 8 O at 2.04 to 2.89 Å. At a charge of +1, with one unpaired electron and 74% of the atoms' spin on two O, it has 8 O at 2.39 to 2.83 Å, where Zn had 8 O at 2.04 to 2.89 Å.", "With self-interaction taken out, the study in r²SCAN traps a hole 0.61 eV from the valence-band top, at a charge of +1. Methods can differ by half an eV or more on such a carrier, even on one structure.", "HSE06 often makes so wide a gap too narrow, by a few tenths of an eV or, in the widest, by over 2 eV, so levels may lie further from one edge or both than is given, and one just inside the true gap may be missed."], "on_the_method": {"known_error": "This sort of defect wasn't checked systematically, but donors' levels deeper than 0.1 eV were 0.3 eV from measured ones on average, and anion vacancies' 0.5 eV."}}, "run_times": {"this_property": ["Our DFT code, r²SCAN single point (20 atoms, 32 k-points): 7 s on 4 vCPUs (Intel Xeon).", "Our DFT code, HSE06 single point with band energies (20 atoms, 32 k-points, bands at 1 k-point): 53 s on 16 vCPUs (Intel Xeon).", "Our DFT code, r²SCAN single point with band energies (20 atoms, 5×5×5 k-mesh, bands at 4 k-points): 11 s on 4 vCPUs (Intel Xeon).", "Our DFT code, r²SCAN DFPT Γ-point phonons, permittivity and Born charges with their ground state (20 atoms, 4×4×4 k-mesh, further k-points of its own for the field's response): 71 s on 16 vCPUs (Intel Xeon).", "Our DFT code, r²SCAN DFPT Γ-point phonons with their ground state (20 atoms, 256 k-points): 1.7 min on 16 vCPUs (Intel Xeon).", "pydefect, finite-size charge corrections, 18 runs: 1 to 3 s each on 4 vCPUs, summing to 46 s.", "Its runs, timed or not, include those on the perfect crystal, and the semilocal search for the defect's structures."]}}